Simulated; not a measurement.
{"formula": "C8H12CuN18O6", "space_group": "P-1", "property": "refractive index and optical absorption", "method": {"name": "r²SCAN+rVV10 by independent particles, moved to HSE06's gap, without excitons, local fields, phonons or spin–orbit coupling", "program": "dft", "known_error": "We have no test on magnets, and in our tests on 54 other crystals with direct gaps over 1.2 eV, it missed the refractive index measured below the gap by 3% on average."}, "notes": ["The onsets share the error of HSE06's gap. In our tests on nine magnetic oxides of copper, HSE06's gap was always wider than the measured one, by 1.4 eV on average.", "Coordinates of k are in the reciprocal axes of the conventional cell.", "The remaining notes are on the crystal's structure and ground state.", "Without a U, the gap in r²SCAN+rVV10 of a compound with moments on an open d shell can be several times too narrow.", "r²SCAN+rVV10 can choose the wrong magnetic order, or give one to a crystal that really has none."], "caution": "Some of these results are doubtful; see the notes after them.", "values": {"refractive_index_at_long_wavelengths": 1.66, "electronic_permittivity": 2.76, "refractive_index_at_589_nm": 1.68, "refractive_index_at_589_nm_by_polarisation": {"at 18° from c": 1.59, "at 48° from a": 1.66, "at 35° from b": 1.78}, "birefringence_at_long_wavelengths": 0.181, "birefringence_at_589_nm": 0.189, "abbe_number": 55, "onset_of_direct_absorption_at_1_per_μm_eV": 5.72, "onset_above_band_gap_eV": 1.64, "onset_of_direct_absorption_at_10_per_μm_eV": 6.56, "direct_absorption_at_589_nm_per_μm": 0, "efficiency_of_an_ideal_solar_cell_0.5_μm_thick_by_direct_absorption_percent": 0.0}, "structure": {"cell": {"a": 7.441, "b": 7.774, "c": 8.589, "alpha": 65.84, "beta": 74.56, "gamma": 73.47}, "sites": [["Cu", "1a", 0, 0, 0], ["C", "2i", 0.0093, 0.4126, 0.7984], ["C", "2i", 0.1709, 0.4138, 0.867], ["C", "2i", 0.3597, 0.3361, 0.7706], ["C", "2i", 0.3953, 0.1271, 0.8052], ["O", "2i", 0.011, 0.8865, 0.7736], ["O", "2i", 0.173, 0.8196, 0.5484], ["O", "2i", 0.1903, 0.0793, 0.5762], ["N", "2i", 0.0651, 0.7386, 0.163], ["N", "2i", 0.0815, 0.4438, 0.3224], ["N", "2i", 0.1254, 0.9308, 0.6331], ["N", "2i", 0.1987, 0.6849, 0.2622], ["N", "2i", 0.2098, 0.5064, 0.3588], ["N", "2i", 0.2884, 0.9977, 0.9067], ["N", "2i", 0.388, 0.8252, 0.8961], ["N", "2i", 0.4449, 0.9676, 0.263], ["N", "2i", 0.4522, 0.154, 0.2056], ["H", "2i", 0.06, 0.3059, 0.3874], ["H", "2i", 0.156, 0.3263, 1.0049], ["H", "2i", 0.1695, 0.5607, 0.8506], ["H", "2i", 0.332, 0.9146, 0.3557], ["H", "2i", 0.3691, 0.414, 0.6307], ["H", "2i", 0.4753, 0.3619, 0.8087]], "relaxed_in": "r²SCAN+rVV10", "starting_structure": "a measured one from the Crystallography Open Database"}, "ground_state": {"method": "r²SCAN+rVV10", "program": "dft", "energy_above_hull_meV_per_atom": 432, "magnetic_order": "ferromagnetic", "kind_of_order_is_decided_in_this_method": false}, "notes_on_the_results": {"notes": ["Every transition is moved up by 2.46 eV, which makes the least direct gap 4.08 eV, as in HSE06. That is also its band gap.", "The transition across r²SCAN+rVV10's least direct gap, at the zone-boundary point k = (0, 0.5, 0), is forbidden or nearly so: its Kane energy 2|p|²/m is under 0.01 eV. No transition at that point up to 3.0 eV higher has a mean Kane energy of 1 eV.", "Direct absorption that is under 1 per μm, but can still matter in a thick piece, begins at the least direct gap of 4.08 eV.", "Some polarisation reaches 1 per μm at 4.55 eV, but from 4.64 to 5.59 eV none does, and only at 6.08 eV do they all. The first polarisation lies at 19° from c and the last at 31° from b, 48° apart. In between, the strongest absorption falls back to 0.00 per μm, at 5.07 eV.", "Up to 11 eV, the mean ε₂, smoothed by 0.1 eV, has peaks of 0.60 at 6.9 eV and 3.7 at 8.4 eV.", "The shift exceeds the gap that it corrects, so the strength of the absorption near the edge is uncertain. Where that absorption is strong, the index is uncertain too, even at long wavelengths. In a magnet one shift for all transitions is crude, and those within an ion's own shell, which colour many such crystals, are missing. Local fields, which are strong in a molecule or a molecular ion, would lower the index most along its bonds, and can halve the birefringence, though they hardly changed a carbonate's.", "A weaker band lies below the main absorption, and the onset at 1 per μm may be either's.", "The remaining notes are on the crystal's structure and ground state.", "The magnetic order is undecided, since the lowest states are too close to rank with confidence. The spins lie 7.4 Å or more apart and hardly couple, so they would be paramagnetic at all but the lowest temperatures."]}, "run_times": {"this_property": ["HSE06 single point with band energies (45 atoms, 3×3×3 k-mesh, bands at 8 k-points, spin-polarised): 57 s on 32 vCPUs (AMD EPYC).", "r²SCAN+rVV10 single point with independent-particle optics (45 atoms, 96 k-points, 201 bands, k·p interpolation between the k-points, spin-polarised): 1.9 min on 16 vCPUs (AMD EPYC).", "r²SCAN+rVV10 single point with independent-particle optics (45 atoms, 96 k-points, 1 k-point for the optics, 58 empty bands, spin-polarised): 2.1 min on 16 vCPUs (AMD EPYC).", "Together these used 94 vCPU-minutes."]}}